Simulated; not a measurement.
{"formula": "V5Ge3", "space_group": "I4/mcm", "property": "dilute substitutional solute", "of": {"solute": "As"}, "method": {"name": "r²SCAN supercell, relaxed in a fixed cell and corrected for its strain", "program": "dft", "known_error": "In pure non-magnetic metals, plain r²SCAN missed 22 measured heats of solution by 0.13 eV on average and up to 0.5, 32 changes of volume by 0.6 Å³ and up to 3.8, with transition metals' the worst, and 18 bindings with a vacancy by 0.07 eV and up to 0.2, and all three heats at saturation were 0.3 to 0.7 eV too high; no compound was checked; no magnet was checked in this functional."}, "notes": ["One atom of As took the place of one of Ge or V in an antiferromagnetic supercell of 48 atoms that repeats every 9.6 Å, and the atoms were relaxed in the fixed cell. Each of four unlike sites was calculated.", "An element's sites are numbered in the order in which the structure lists them.", "The remaining notes are on the crystal's structure and ground state.", "r²SCAN can give a metal moments that are too large, or that the real one lacks, and can choose the wrong order."], "caution": "The crystal's structure or ground state is in some doubt; see the notes after the results.", "structure": {"cell": {"a": 9.584, "c": 4.824}, "sites": [["V", "4b", 0, 0.5, 0.25], ["V", "16k", 0.0763, 0.228, 0], ["Ge", "4a", 0, 0, 0.25], ["Ge", "8h", 0.165, 0.665, 0]], "relaxed_in": "r²SCAN", "starting_structure": "a calculated one from the Materials Project"}, "values": {"replaces": "Ge", "site": ["Ge", "8h", 0.165, 0.665, 0], "heat_of_solution_from_its_element_eV": -1.04, "chemical_potential_of_the_replaced_atom_for_that_heat_from_its_element_eV": -0.61, "heat_of_solution_at_saturation_eV": 0.04, "change_of_volume_Å3_per_solute_atom": -0.6}, "ground_state": {"method": "r²SCAN", "program": "dft", "energy_above_hull_meV_per_atom": 0, "magnetic_order": "antiferromagnetic"}, "notes_on_the_results": {"notes": ["Its heat of solution on Ge2 is −1.04 eV, counted from black As (space group Cmce, not its usual form), so dissolving it gives off heat. That is for the growth of the host that favours the solute most, with a chemical potential, counted from the element at 0 K, of −0.61 eV for Ge, in equilibrium with solid V₃Ge from the Materials Project. The heat would be −0.64 eV on Ge1, 1.32 eV on V1 and 1.34 eV on V2, in the growth that favours each. So those differences needn't be site preferences. The As prefers the site of Ge2 to that of V1 by 2.72 eV where the host is grown poorest in Ge, and the site of Ge2 to that of V1 by 1.75 eV where it is poorest in V. At saturation the heat on Ge2 is 0.04 eV, with chemical potentials, counted from the elements at 0 K, of −0.96 eV for As and −0.49 eV for Ge, in equilibrium with solid V₄As₃ from the Materials Project and solid V₃As from the Materials Project. The higher the heat at saturation, the less dissolves.", "With the As on Ge2, relaxing moves the nearest atoms: 10 V by under 0.01 Å on average. The As stays on the site, and as nearest neighbours has 10 V at 2.52 to 2.76 Å. By the cell's stress and the host's bulk modulus, each atom of As would shrink the crystal by 0.6 Å³, or 4% of a mean atom's volume. The As has next to no moment.", "On Ge1 the As would change the volume by +0.0 Å³, and has 2 Ge at 2.44 Å and 8 V at 2.59 Å. On V1 it would change the volume by +8.3 Å³, and has 6 V at 2.38 to 2.81 Å and 4 Ge at 2.50 to 2.87 Å. On V2 it would change the volume by +7.0 Å³, and has 6 Ge at 2.45 to 3.00 Å and 5 V at 2.50 to 2.67 Å.", "No site between the atoms was calculated. Each cell was relaxed again after the As had been pushed 0.3 Å off its place, so that no symmetry could hold it. That lowered the cell's energy by 0.03 eV for the lone As on V1, and the results above are for that form. A lower form may still have been missed. Zero-point motion and the entropy of vibrations are left out.", "The remaining notes are on the crystal's structure and ground state.", "Learned potentials relaxed some other structures of this formula and put them higher, and DFT didn't calculate them, so one may still be lower."]}, "run_times": {"this_property": ["Choice of a supercell: 2 s on 16 vCPUs (AMD EPYC).", "r²SCAN single point (16 atoms, 648 k-points, spin-polarised): 28 s on 16 vCPUs (AMD EPYC).", "r²SCAN single point, 7 runs (spin-polarised): from 29 s (16 atoms, 648 k-points) to 8.4 min (48 atoms, 6×6×6 k-mesh) on 16 vCPUs (AMD EPYC), summing to 23 min.", "r²SCAN relaxation in a fixed cell, 13 runs (48 atoms, 3×3×3 k-mesh, spin-polarised): from 44 s (4 steps) to 4.4 min (5 steps) on 16 vCPUs (AMD EPYC), summing to 26 min.", "Together these used 13 vCPU-hours.", "Its runs, timed or not, include those on the perfect crystal, but not any shared ones behind its elements' energies and its competing phases."]}}